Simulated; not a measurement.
{"formula": "FeIr4CuGa2", "space_group": "P4/mmm", "property": "magnetic ground state among collinear orders", "method": {"name": "r²SCAN", "program": "dft", "known_error": "On metals of V to Ni other than oxides and halides in our tests, it told rightly whether a magnet has a net moment or is an antiferromagnet in 82 of 96, made strong magnets' net moments 14% too large on average, and gave moments to 13 of 22 that have no magnetic order. Its competing phases and elements may have used any of our builds. Put on one zero, their energies agreed within 0.13 meV per atom in nine of ten, but about one magnetic run in fifty ended in another state."}, "notes": ["The moments are spins alone, and a site's is that within a sphere whose radius is about 0.4 of its atom's shortest bond.", "The values with spin–orbit coupling rest on a further run, with no atom moved and the spins started along c. All the others leave it out.", "Moments that are too large can reverse the polarisation's sign, as they do in iron.", "r²SCAN puts the magnetic metals Cr, Fe and Co too low in energy beside many of their compounds, so one that has been made can seem unstable, most of all where that element is among its competing phases.", "In our tests r²SCAN made most magnetic metals' net moments too large, a few by over half. A weak moment can be several times too large, and even a large one may not be real."], "caution": "Some of these results are doubtful; see the notes after them.", "structure": {"cell": {"a": 4.24, "c": 5.994}, "sites": [["Fe", "1a", 0, 0, 0], ["Ir", "4i", 0, 0.5, 0.2495], ["Cu", "1d", 0.5, 0.5, 0.5], ["Ga", "1b", 0, 0, 0.5], ["Ga", "1c", 0.5, 0.5, 0]], "relaxed_in": "r²SCAN", "starting_structure": "a calculated one from the Open Quantum Materials Database"}, "values": {"magnetic_order": "ferromagnetic", "kind_of_order_is_decided_in_this_method": true, "net_moment_μB_per_formula_unit": 4.48, "magnetisation_T": 0.48, "site_moments_μB": {"Fe": 3.41, "Ir": 0.27}, "spin_polarisation_at_fermi_level_percent": -10, "with_spin_orbit": {"sizes_of_spin_moments_μB": {"Fe": 3.38, "Ir": 0.26}, "net_spin_moment_μB_per_formula_unit": 4.39}, "without_it_on_the_same_k_points": {"sizes_of_spin_moments_μB": {"Fe": 3.39, "Ir": 0.25}, "net_spin_moment_μB_per_formula_unit": 4.37}, "list_of_orders": [{"order": "parallel spins", "energy_meV_per_magnetic_atom": 0}, {"order": "spins opposed in none of the Fe–Fe pairs at 4.24 Å and 1/3 at 6.00 Å", "energy_meV_per_magnetic_atom": 7.1}, {"order": "spins opposed in 1/4 of the Fe–Fe pairs at 4.24 Å and 1/3 at 6.00 Å", "energy_meV_per_magnetic_atom": 48}, {"order": "spins opposed in all of the Fe–Fe pairs at 4.24 Å and none at 6.00 Å", "energy_meV_per_magnetic_atom": 64}]}, "ground_state": {"method": "r²SCAN", "program": "dft", "energy_above_hull_meV_per_atom": 13}, "notes_on_the_results": {"notes": ["By their coarse meshes of k-points, the list's energies can be several meV off.", "The polarisation is averaged over about 0.1 eV, and is negative since it favours the minority spin.", "This is the lowest state found from eight collinear starts. The list's distances and energies, per Fe, are from rougher runs with fewer k-points, on the structure relaxed from parallel spins. With the two compared states relaxed and with the full k-points, the best other state lies 17.9 meV per Fe higher. The list leaves out further states, from +64 up."]}}